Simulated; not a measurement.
{"formula": "Sr2IrSi", "space_group": "R3m", "property": "plasma frequency and Fermi velocity", "method": {"name": "r²SCAN+rVV10", "program": "The DFT code and BoltzTraP2 26.3.1", "known_error": "In our tests on 28 metals, its plasma frequencies missed the measured ones by 13% in the median and were mostly too high, most of all in the magnets Fe and FeSn, at 1.7 and 2.6 times the measured."}, "notes": ["BoltzTraP2 interpolated the bands from 1513 irreducible k-points. The sums over the Fermi surface are at 300 K, without spin–orbit coupling. The plasma frequency is Drude's, unscreened. All electrons are taken to have one mean free path λ, which isn't calculated. Correlations that make electrons heavier are left out."], "structure": {"cell": {"a": 4.142, "c": 25.045}, "sites": [["Sr", "3a", 0, 0, 0], ["Sr", "3a", 0, 0, 0.1723], ["Ir", "3a", 0, 0, 0.4194], ["Si", "3a", 0, 0, 0.7529]], "relaxed_in": "r²SCAN+rVV10", "starting_structure": "a calculated one from the Alexandria database"}, "values": {"plasma_frequency_eV": 4.3, "rms_fermi_velocity_1e5_m_per_s": 5.54, "resistivity_times_mean_free_path_1e-16_ohm_m2": 15.7, "lowest_plasma_frequency_eV": 2.1, "highest_plasma_frequency_eV": 5.05, "resistivity_times_mean_free_path_along_best_axis_1e-16_ohm_m2": 11.7, "resistivity_times_mean_free_path_along_worst_axis_1e-16_ohm_m2": 47.5}, "ground_state": {"method": "r²SCAN+rVV10", "program": "dft", "energy_above_hull_meV_per_atom": 17, "magnetic_order": "none"}, "notes_on_the_results": {"notes": ["The plasma frequency is 5.05 eV in the ab plane and 2.10 along c, with a root mean square of 4.30. On their own k-mesh, these sums have 0.72 states per eV and atom at the Fermi level.", "The resistivity times λ is 11.7 × 10⁻¹⁶ Ω m² in the ab plane and 47.5 along c, with a harmonic mean of 15.7."]}, "run_times": {"this_property": ["r²SCAN+rVV10 single point with band energies, 2 runs (4 atoms, 432 k-points): 13 s (bands at 80 k-points) and 14 s (bands at 213 k-points) on 4 vCPUs (AMD EPYC).", "r²SCAN+rVV10 single point with band energies, 5 runs (4 atoms, 432 k-points): from 11 s (bands at 512 k-points) to 25 s (bands at 1,513 k-points) on 16 vCPUs, summing to 75 s.", "BoltzTraP2, band interpolation and Boltzmann transport, 4 runs (4 atoms, 3 bands): from 5 s (80 irreducible k-points) to 14 s (1,513 irreducible k-points) on 4 vCPUs (Intel Xeon), summing to 29 s.", "Together these used 24 vCPU-minutes."]}}